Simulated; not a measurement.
{"formula": "SrIrZnSn", "space_group": "R3m", "property": "Mössbauer parameters", "of": {"nucleus": "119Sn"}, "method": {"name": "r²SCAN", "program": "dft", "known_error": "In our tests its isomer shifts missed 27 measured ones by 0.12 mm/s on average, and its splittings were typically a quarter off, and too large for tin(II)."}, "notes": ["The parameters are for atoms at rest. Velocities are for the γ ray of 23.87 keV. The splitting has the sign of eQVzz, for the excited level's tabulated quadrupole moment Q of −132 mb (Stone, IAEA, INDC(NDS)-0833, 2021).", "The isomer shift is against CaSnO₃ or SnO₂, from the density at the nucleus by a straight line that is fitted to the measured shifts of 27 sites. How well it ranks similar crystals hasn't been tested.", "Spin–orbit coupling is left out, which can move the gradients at and beside Ir and Sn. In our tests it moved some heavy elements' by next to nothing, and Bi's in Bi₂Se₃ by over half."], "values": {"sites": {"Sn": {"isomer_shift_mm_per_s": 1.79, "quadrupole_splitting_mm_per_s": -0.2, "Vzz_1e21_V_per_m2": 2.45, "asymmetry": 0, "Vzz_axis": "along c"}}}, "structure": {"cell": {"a": 4.437, "c": 16.996}, "sites": [["Sr", "3a", 0, 0, 0], ["Ir", "3a", 0, 0, 0.1928], ["Zn", "3a", 0, 0, 0.5432], ["Sn", "3a", 0, 0, 0.8043]], "relaxed_in": "r²SCAN", "starting_structure": "a calculated one from the Alexandria database"}, "ground_state": {"method": "r²SCAN", "program": "dft", "energy_above_hull_meV_per_atom": 78, "magnetic_order": "none"}, "notes_on_the_results": {"notes": ["By Löwdin's projections, Sn's valence shell holds 1.44 s and 3.10 p electrons, of which the p orbital along the axis of Vzz holds 1.07 electrons, and the two across it 1.01 each on average. These counts move charge from anions to cations, so they compare only between sites with like neighbours, and to about 0.03 electron. In our tests an imbalance of under 0.2 electron followed the gradient poorly. In a few test crystals an s electron was worth about +3.6 mm/s of shift, and a p electron −0.4."]}, "run_times": {"this_property": ["r²SCAN single point with electric field gradients, 2 runs (4 atoms): 20 s (5,324 k-points) and 35 s (12,800 k-points) on 16 vCPUs (AMD EPYC).", "r²SCAN single point (4 atoms, 2,560 k-points): 43 s on 4 vCPUs (AMD EPYC).", "Together these used 18 vCPU-minutes."]}}